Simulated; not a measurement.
{"material": "amorphous In₅₆Sn₂₇Ga₁₇ oxide", "family": "amorphous oxide semiconductors", "design": {"base": "In", "second": "Sn", "second_percent": 27, "third": "Ga", "third_percent": 17, "fourth": null, "fourth_percent": 0}, "nominal_atomic_percent": {"Ga": 6.45, "In": 21.25, "O": 62.05, "Sn": 10.25}, "method": "One cell of this glass, which learned potentials quenched from the melt and DFT then relaxed. One cell's values scatter about the glass's. Springs kept the hot anions from pairing. So fast a quench leaves more disorder than a real glass has, and the composition may really crystallise or unmix. VASP then calculated the cells in r²SCAN+rVV10 at one k-point, without spin. A cell counts as relaxed if no force is over 0.15 eV/Å. A learned potential proposes how the ions follow a strain or a field, and directions in which it slides are pinned. That can leave one cell's modulus a fifth too high. The moduli are Voigt's averages, an upper bound. Neighbours are counted within 1.32 times the cation's usual distance to its three nearest anions, and their means are over the cations. The mean bond length averages each kind of bond's median. The formation energy is from the elements' crystals and molecules, whose runs had their own cutoff and k-meshes, with no correction. The electrons' responses are plain r²SCAN's. The spectrum is of independent electrons on a finer mesh, with the empty bands raised by HSE06's shift. Tauc's line is fitted where α is 30,000 to 200,000 per cm, and no gap is given where it ends well below the cells' lowest transitions. The index is at 633 nm, from ε∞ in a finite field, with that spectrum's dispersion.", "check_against_measurements": {"summary": "Against measurements on dense films and bulk glasses of oxides and oxynitrides, this method's mean error, and its root-mean-square error in a change, were: density 1% low and 5% (45 cases); Young's modulus 18% low and 21% (29 cases); index 1% high and 3% (34 cases); dielectric constant κ 3% low and 37% (76 cases); Tauc gap 13% low and 23% (31 cases, and 1 with no value). Over amorphous materials of all sorts, they were 1% high and 2% for 50 bond lengths, and 1% high and 13% for 53 coordination numbers. No formation energy or thermal conductivity was compared.", "properties": {"density": {"bar": "met", "least_change_taken_as_resolved": "12%"}, "Young's modulus": {"bar": "missed, with an error in a change of 21% (23% among films), against a bar of 11% and 64% for predicting no change", "least_change_taken_as_resolved": "26%"}, "refractive index": {"bar": "missed, with an error in a change of 4.1% among films, against a bar of 3.5% and 19% for predicting no change", "least_change_taken_as_resolved": "7%"}, "dielectric constant κ": {"bar": "missed, with an error in a change of 37% (45% among films), against a bar of 15% and 90% for predicting no change", "least_change_taken_as_resolved": "57%"}, "mean bond length": {"bar": "missed, with an error in a change of 2.7% among films, against a bar of 2% and 22% for predicting no change", "least_change_taken_as_resolved": "4%"}, "mean coordination number": {"bar": "missed, with an error in a change of 13% (15% among films), against a bar of 10% and 69% for predicting no change", "least_change_taken_as_resolved": "17%"}}}, "atoms_in_the_cell": {"Ga": 7, "In": 21, "O": 62, "Sn": 10}, "density_g_per_cm3": 6.76, "youngs_modulus_gpa": 131.55, "mean_coordination": 5.658, "mean_bond_length_angstrom": 2.103, "formation_energy_ev_per_atom": -1.83, "bulk_modulus_gpa": 132.063, "shear_modulus_gpa": 49.307, "failures": [], "structure_from_the_learned_potential": {"cubic_cell_side_angstrom": 10.773, "positions_angstrom": {"Ga": [[9.427, 5.64, 4.947], [8.436, 6.161, 7.828], [5.392, 6.804, 10.531], [3.548, 7.96, 7.231], [7.887, 3.111, 3.293], [0.711, 6.052, 7.774], [0.226, 8.143, 5.788]], "In": [[0.374, 2.777, 5.484], [7.381, 9.554, 1.53], [5.397, 10.756, 3.646], [10.634, 8.249, 2.913], [7.315, 8.563, 5.123], [7.554, 0.999, 9.342], [2.29, 5.7, 5.009], [10.318, 10.064, 8.542], [0.103, 4.054, 2.21], [5.719, 3.745, 8.522], [5.863, 5.725, 5.884], [9.653, 7.126, 10.672], [7.727, 6.188, 2.438], [2.361, 1.317, 2.73], [9.487, 0.169, 4.221], [7.531, 4.062, 0.206], [5.037, 2.281, 1.112], [8.123, 2.84, 6.61], [2.18, 0.95, 9.638], [4.464, 9.951, 0.099], [4.227, 5.462, 2.297]], "O": [[7.655, 6.43, 4.521], [3.465, 9.854, 6.749], [4.369, 2.033, 3.073], [7.459, 10.126, 3.649], [5.732, 0.141, 1.542], [8.989, 1.742, 2.859], [8.297, 10.049, 8.366], [1.564, 4.593, 6.743], [3.782, 1.531, 8.313], [0.133, 0.733, 9.992], [6.306, 2.512, 10.237], [3.247, 10.571, 3.925], [1.797, 6.377, 9.274], [0.713, 4.658, 0.348], [0.483, 9.776, 6.741], [4.098, 6.842, 5.871], [5.884, 6.421, 1.622], [9.94, 6.794, 6.8], [6.199, 5.271, 9.898], [1.577, 3.092, 9.273], [5.223, 8.635, 3.755], [5.457, 1.055, 5.393], [7.128, 7.279, 6.867], [3.348, 1.033, 0.607], [9.377, 2.918, 0.507], [3.553, 6.542, 0.287], [1.744, 7.309, 6.733], [1.294, 1.567, 7.145], [9.102, 4.586, 3.284], [9.661, 4.183, 5.99], [3.602, 3.911, 1.076], [8.093, 7.332, 9.244], [1.289, 4.004, 3.934], [0.137, 8.446, 9.668], [3.011, 2.27, 5.515], [4.571, 4.805, 4.227], [10.391, 10.248, 2.342], [0.839, 2.106, 1.64], [6.629, 3.581, 2.03], [4.834, 7.701, 8.623], [2.766, 6.635, 3.202], [0.871, 0.997, 4.343], [7.277, 4.742, 7.325], [3.02, 8.988, 1.46], [0.617, 7.301, 1.224], [8.843, 5.488, 0.806], [9.409, 1.469, 5.792], [8.706, 7.971, 1.83], [8.933, 2.569, 8.655], [4.75, 3.904, 6.627], [6.133, 8.537, 10.764], [8.378, 0.135, 0.31], [2.743, 9.572, 9.628], [9.478, 8.877, 4.814], [5.707, 10.472, 9.115], [6.517, 1.887, 7.659], [0.103, 6.62, 4.365], [10.0, 5.295, 8.838], [6.913, 3.287, 4.828], [6.237, 9.593, 6.653], [3.734, 4.275, 8.844], [1.45, 8.876, 4.398]], "Sn": [[6.709, 8.667, 8.457], [9.98, 1.012, 1.13], [1.946, 8.004, 10.66], [5.109, 0.373, 7.251], [4.845, 2.903, 4.846], [3.243, 8.554, 3.432], [2.575, 4.796, 10.344], [1.964, 0.088, 5.778], [10.417, 3.474, 9.65], [2.805, 3.099, 7.408]]}}, "structure_relaxed_by_dft": {"cubic_cell_side_angstrom": 10.765, "positions_angstrom": {"Ga": [[9.421, 5.636, 4.941], [8.424, 6.15, 7.831], [5.383, 6.805, 10.496], [3.547, 7.946, 7.232], [7.866, 3.116, 3.288], [0.702, 6.022, 7.761], [0.225, 8.117, 5.782]], "In": [[0.393, 2.773, 5.494], [7.374, 9.546, 1.518], [5.404, 10.757, 3.638], [10.621, 8.249, 2.907], [7.3, 8.557, 5.108], [7.551, 1.005, 9.336], [2.352, 5.67, 5.013], [10.317, 10.092, 8.532], [0.136, 4.095, 2.235], [5.706, 3.731, 8.515], [5.88, 5.707, 5.88], [9.656, 7.119, 10.656], [7.728, 6.189, 2.427], [2.345, 1.297, 2.714], [9.482, 0.169, 4.234], [7.521, 4.053, 0.206], [5.021, 2.272, 1.106], [8.118, 2.833, 6.601], [2.173, 0.945, 9.602], [4.46, 9.948, 0.094], [4.236, 5.458, 2.285]], "O": [[7.638, 6.417, 4.517], [3.473, 9.839, 6.744], [4.342, 2.042, 3.065], [7.459, 10.119, 3.637], [5.726, 0.154, 1.537], [8.939, 1.717, 2.864], [8.298, 10.045, 8.363], [1.55, 4.56, 6.74], [3.806, 1.542, 8.315], [0.133, 0.752, 10.006], [6.294, 2.504, 10.23], [3.252, 10.563, 3.918], [1.78, 6.382, 9.262], [0.706, 4.652, 0.353], [0.493, 9.737, 6.748], [4.129, 6.832, 5.874], [5.883, 6.43, 1.61], [9.93, 6.767, 6.782], [6.195, 5.261, 9.881], [1.572, 3.098, 9.261], [5.23, 8.629, 3.751], [5.436, 1.064, 5.384], [7.134, 7.279, 6.861], [3.32, 1.033, 0.6], [9.342, 2.907, 0.505], [3.542, 6.549, 0.283], [1.759, 7.269, 6.71], [1.317, 1.507, 7.19], [9.1, 4.58, 3.271], [9.656, 4.166, 5.979], [3.597, 3.909, 1.062], [8.092, 7.334, 9.245], [1.309, 4.015, 3.955], [0.132, 8.478, 9.68], [2.987, 2.271, 5.523], [4.525, 4.8, 4.226], [10.424, 10.256, 2.345], [0.817, 2.131, 1.67], [6.593, 3.594, 2.028], [4.843, 7.691, 8.624], [2.773, 6.632, 3.201], [0.871, 0.997, 4.354], [7.27, 4.731, 7.32], [3.01, 8.995, 1.456], [0.622, 7.283, 1.228], [8.827, 5.489, 0.793], [9.414, 1.458, 5.812], [8.706, 7.971, 1.824], [8.934, 2.562, 8.636], [4.733, 3.9, 6.619], [6.132, 8.542, 10.756], [8.372, 0.139, 0.312], [2.745, 9.563, 9.601], [9.466, 8.867, 4.809], [5.704, 10.465, 9.105], [6.52, 1.883, 7.644], [0.1, 6.619, 4.334], [9.98, 5.286, 8.842], [6.888, 3.306, 4.829], [6.239, 9.591, 6.639], [3.728, 4.3, 8.829], [1.465, 8.878, 4.413]], "Sn": [[6.721, 8.668, 8.446], [9.962, 1.024, 1.145], [1.936, 8.008, 10.644], [5.116, 0.374, 7.239], [4.818, 2.902, 4.838], [3.249, 8.549, 3.425], [2.564, 4.8, 10.334], [1.958, 0.051, 5.77], [10.402, 3.462, 9.655], [2.808, 3.089, 7.415]]}}, "run_times": ["melt and quench on the learned potential PET-MAD-S 1.6 (with VASP's single points, to correct its pressure), 6 runs (100 to 103 atoms): 3,700 to 7,928 s each on 16 vCPUs (AMD EPYC).", "r²SCAN+rVV10 relaxation in VASP, 6 runs (100 to 103 atoms): 830 to 9,293 s each on 16 vCPUs (AMD EPYC, Intel Xeon).", "r²SCAN response to a field in VASP, 4 runs (100 to 103 atoms): 2,013 to 3,761 s each on 16 vCPUs (AMD EPYC, Intel Xeon).", "r²SCAN+rVV10 force constants in VASP, 4 runs (100 to 103 atoms): 1,883 to 2,121 s each on 16 vCPUs (AMD EPYC, Intel Xeon).", "r²SCAN+rVV10 elastic constants in VASP, 6 runs (100 to 103 atoms): 3,008 to 3,950 s each on 16 vCPUs (AMD EPYC).", "HSE06 levels in VASP, 4 runs (100 to 103 atoms): 212 to 449 s each on 16 vCPUs (AMD EPYC, Intel Xeon).", "r²SCAN optical spectrum in VASP, 4 runs (100 to 103 atoms): 1,262 to 2,746 s each on 16 vCPUs (AMD EPYC, Intel Xeon)."]}